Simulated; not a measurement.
{"subject": "Diffusion of one Ag adatom on monolayer 1T-PtS₂", "series": ["Adatoms on monolayer 1T-PtS₂, in which the adatom changes", "Ag adatoms on free-standing monolayers, in which the monolayer changes"], "substrate": "The cell has Pt₁₆S₃₂ and one adatom, in 14.09 × 14.09 Å at 60°, and is 18.0 Å high. The sheet is free-standing, with no atom held, and its unstrained r²SCAN+rVV10 lattice constant is 3.523 Å. The clean slab was relaxed in each semilocal method, also from one random shake, which found nothing lower by over 0.02 eV.", "method": {"r²SCAN+rVV10": "Plane-wave PAW in the DFT code, with a cutoff of 570 eV (the middle of a smooth one), 2 × 2 k-points centred on Γ, Gaussian smearing of 0.01 eV extrapolated to zero, and a dipole correction. Spin is collinear, with a free moment. Each site and saddle is converged to 0.03 eV/Å on DFT's own forces, and each saddle's DFT curvature along its path is negative or nearly zero, unless a doubt says otherwise. Forces had an SCF tolerance of 1e-6 eV an atom, which is looser than the default. Each energy had the default, and the program's search for lower electronic states.", "rev-vdW-DF2": "Converged in the same way at its own lattice constant (+0.8%), with a cutoff of 420 eV. Its points began at r²SCAN+rVV10's, and it had no search of its own for other sites or paths.", "PBEsol": "Converged in the same way at its own lattice constant (+0.3%), with a cutoff of 420 eV. Its points began at r²SCAN+rVV10's, and it had no search of its own for other sites or paths.", "HSE06+D3(BJ)": "Single points on r²SCAN+rVV10's structures, at 420 eV, with the search for lower electronic states. D3 has its published weights, under which its coefficients can jump along a path, so the barriers are HSE06's without it. Only each route's highest saddle was repeated.", "search": "The learned potential PET-MAD-S v1.6.0 and then PET-OMAD-S v1.0.0, corrected to this case's 30 r²SCAN+rVV10 points, proposed the structures. From 8 unlike places it found 2 sites and traced 2 paths between sites. Exchange with the surface's atoms isn't covered. Every energy here is DFT's, but which sites a saddle joins, and the stability of each point in other directions, rest on that corrected potential.", "left_out": "The energies have no zero-point or thermal part, and no spin–orbit coupling. The cell is neutral, and the surface has no defects but those named."}, "known_errors": ["Against 87 measured barriers on flat faces, mostly of metals, r²SCAN+rVV10's median error is 26% (0.08 eV), more often too high than too low, which misses our mark of 20%. Between cases that share an adatom or a substrate and differ by over 0.1 eV, it has the right order in 169 of 186 pairs, with a mean error of 47% of the mean difference. The measurements have errors too, and those of different laboratories sometimes differ severalfold. Only 9 of them aren't on metals (Ge(001), Si(001), TiO2(110), graphene), and there the median error is 31% (0.09 eV), or 26% in PBEsol.", "Against 26 measured adsorption energies of metal atoms, nearly all on metals, r²SCAN+rVV10's median error is 26% (0.53 eV; always guessing the measured median gives 15%), and it binds too strongly in 21. That misses our mark of 10%.", "A harder search from other starts, begun on another potential, was made for 10 random cases of this sort. It changed 1 of 8 barriers by over 0.03 eV (+0.03 eV), and 1 more had a value in only one of the searches. Rearranged structures are only met by chance, and it met one over 0.1 eV below the usual search's lowest in none of those cases. In one its lowest site was 0.4 eV (15%) higher.", "In 5 random cases on sheets, a wider cell changed barriers by a mean of 0.01 eV (2% of their mean size) and at most 0.02 eV, and adsorption energies by a mean of 0.03 eV (1% of their mean size) and at most 0.08 eV. In 1 case the larger cell gave no barrier."], "meanings": "An adsorption energy is from the clean slab and the free atom, and is negative where the atom binds. A barrier for hopping is the highest saddle on the lowest route that was found from the adatom's lowest site to a copy of it, less that site's energy. A structure counts as rearranged, and not as a site, if an atom of the slab has left its place, or if the adatom lies over 2 Å below where it would touch the slab from above (by covalent radii).", "doubts": ["Some of these results are doubtful; see the notes after them."], "energies_eV": {"barrier for hopping, in the easiest direction": {"r²SCAN+rVV10": 0.216, "rev-vdW-DF2": 0.17, "PBEsol": 0.193, "HSE06": 0.191}, "adsorption energy": {"r²SCAN+rVV10": -1.397, "rev-vdW-DF2": -1.193, "PBEsol": -1.373, "HSE06+D3(BJ)": -1.243}}, "agreement_between_methods": ["The barrier for hopping spans 0.046 eV among these 4 methods, or 24% of their mean size.", "The adsorption energy spans 0.204 eV among these 4 methods, or 16% of their mean size.", "They agree on the sign of each energy that more than one of them gives."], "rates_per_second": {"about": "At 25, 100, 250 and 400 °C, for crossing one copy of that saddle from the site that its barrier counts from, by transition-state theory with no tunnelling or recrossing. Every method takes r²SCAN+rVV10's prefactors, which treat the adatom alone, on a held slab, as a quantum harmonic oscillator. The prefactors haven't been checked against measurements, and an error of 0.1 eV in a barrier changes a rate 49-fold at 25 °C and 5.6-fold at 400 °C.", "hopping, in the easiest direction": {"prefactor": "1.5e12, 1.5e12, 1.5e12, 1.5e12 (from vibrations of 1.7, 1.8 and 2.9 THz at the site, and 2.1 and 2.9 THz across the saddle)", "note": "The barrier is under 3 kT from 400 °C in rev-vdW-DF2. The motion is then no longer by separate hops, and the rate is only a scale.", "r²SCAN+rVV10": "3.3e8, 1.8e9, 1.2e10, 3.5e10", "rev-vdW-DF2": "1.9e9, 7.4e9, 3.4e10, 7.8e10", "PBEsol": "8.0e8, 3.6e9, 2.0e10, 5.2e10", "HSE06": "8.6e8, 3.8e9, 2.1e10, 5.4e10", "fastest_over_slowest": "6, 4.2, 2.8, 2.2"}}, "routes_in_r²SCAN+rVV10": {"barrier for hopping, in the easiest direction": "Routes of this height span the whole plane. On the corrected potential one of them has 2 moves, of 2.0 and 2.0 Å, and advances by (1.8, -3.0) Å."}, "sites_and_saddles_in_r²SCAN+rVV10": {"lowest site": {"place": "the site above a chalcogen of the lower plane", "nearest_neighbours_A": "1 S at 2.60, 1 S at 2.62, 1 S at 2.63", "height_over_the_clean_slab's_outermost_atom_A": 1.73, "most_displaced_atom_of_the_slab": "S, by 0.07 Å", "adatom's_Bader_charge_e": 0.44, "adatom's_Hirshfeld_moment_muB": 0.08, "cell's_moment_muB": 0.5, "highest_filled_and_lowest_empty_level_at_the_sampled_k_points_from_the_vacuum_eV": {"HSE06+D3(BJ)": [-4.51, -4.34]}, "atoms_around_the_adatom_A": "Ag 0.00 0.00 0.00; S -1.72 -0.99 -1.67; S 0.01 2.02 -1.67; S 1.76 -1.00 -1.67; Pt -1.75 1.03 -2.95; Pt 0.01 -2.03 -2.95; Pt 1.78 1.02 -2.95; S 0.01 0.01 -4.20"}, "saddle of the hop": {"energy_over_the_lowest_site_eV": 0.216, "place": "0.5 Å from the site above Pt", "nearest_neighbours_A": "2 S at 2.55, 1 S at 3.08, 1 Pt at 3.11", "height_over_the_clean_slab's_outermost_atom_A": 1.79, "most_displaced_atom_of_the_slab": "S, by 0.05 Å", "adatom's_Bader_charge_e": 0.42, "adatom's_Hirshfeld_moment_muB": 0.12, "cell's_moment_muB": 0.5, "adatom's_rough_share_of_the_motion_along_the_path": 0.96, "atoms_around_the_adatom_A": "Ag 0.00 0.00 0.00; S -0.43 -1.78 -1.78; S 1.33 1.26 -1.77; S -2.17 1.26 -1.78; Pt -0.43 0.25 -3.07; S 3.10 -1.79 -1.77"}, "other site 1": {"energy_over_the_lowest_site_eV": 0.198, "place": "the site above Pt", "nearest_neighbours_A": "3 S at 2.65, 1 Pt at 3.03", "height_over_the_clean_slab's_outermost_atom_A": 1.73, "most_displaced_atom_of_the_slab": "Pt, by 0.05 Å", "adatom's_Bader_charge_e": 0.42, "adatom's_Hirshfeld_moment_muB": 0.12, "cell's_moment_muB": 0.5, "atoms_around_the_adatom_A": "Ag 0.00 0.00 0.00; S 0.00 -2.01 -1.72; S -1.75 1.01 -1.72; S 1.75 1.01 -1.72; Pt 0.00 0.00 -3.03; S -3.54 -2.04 -1.72; S 3.54 -2.04 -1.73; S 0.00 4.09 -1.73"}}, "clean_surface": {"band_edges_on_a_Γ_centred_3x3_mesh_from_the_vacuum_eV": {"r²SCAN+rVV10": [-6.68, -4.6], "HSE06+D3(BJ)": [-7.04, -4.33]}, "the_same_at_the_k_points_of_the_adatom's_runs,_which_can_miss_the_edges": {"r²SCAN+rVV10": [-6.68, -4.6], "HSE06+D3(BJ)": [-7.08, -4.33]}}, "free_atom": {"moment_muB": {"r²SCAN+rVV10": 1.0, "rev-vdW-DF2": 1.0, "PBEsol": 1.0, "HSE06+D3(BJ)": 1.0}}, "notes_on_the_results": {"doubts": ["In r²SCAN+rVV10 the lowest site, saddle of the hop and other site 1 have partly filled or nearly touching levels, so the energy and moment there may depend on the cell and the k-mesh, and no polaron was sought.", "For the saddle of the hop, the program warned in HSE06+D3(BJ) that the state's uneven filling of the k-points may be an artefact of exact exchange.", "In HSE06+D3(BJ) the saddle of the hop has partly filled or nearly touching levels, so the energy and moment there may depend on the cell and the k-mesh, and no polaron was sought."]}, "run_times": ["r²SCAN+rVV10 scan of a sheet's lattice constant in the DFT code (3 atoms): 19 s on 8 vCPUs (AMD EPYC).", "r²SCAN+rVV10 relaxation of a clean slab (48 atoms): 124 s on 16 vCPUs (AMD EPYC).", "search for sites and paths on the learned potential PET-MAD-S v1.6.0 (49 atoms): 77 s on 8 vCPUs (AMD EPYC).", "r²SCAN+rVV10 single points that steer the search in the DFT code, 5 runs (49 atoms): 12 to 16 s each on one H100.", "search for sites and paths on the learned potential PET-OMAD-S v1.0.0, corrected to the DFT points so far, 3 runs (49 atoms): 117 to 245 s each on 8 vCPUs (AMD EPYC, Intel Xeon).", "r²SCAN+rVV10 points that settle a minimum, and its search for lower states, in the DFT code, 2 runs (49 atoms): 40 to 47 s each on one H100.", "r²SCAN+rVV10 points that settle a saddle, and its search for lower states, in the DFT code (49 atoms): 59 s on one H100.", "r²SCAN+rVV10 single point of a clean slab, with the search for lower states, in the DFT code (48 atoms): 245 s on 16 vCPUs (AMD EPYC 9755).", "r²SCAN+rVV10 states of a free atom in the DFT code (1 atoms): 38 s on 8 vCPUs (AMD EPYC).", "r²SCAN+rVV10 single point of a clean slab, for its band edges, in the DFT code (48 atoms): 8 s on one H100.", "r²SCAN+rVV10 single points for the adatom's vibrations in the DFT code, 2 runs (49 atoms): 24 s each on one H100.", "rev-vdW-DF2 scan of a sheet's lattice constant in the DFT code (3 atoms): 51 s on 8 vCPUs (Intel Xeon).", "rev-vdW-DF2 relaxation of a clean slab, 2 runs (48 atoms): 15 to 245 s each on 16 vCPUs (Intel Xeon).", "rev-vdW-DF2 single point of a clean slab, with the search for lower states, in the DFT code (48 atoms): 75 s on 16 vCPUs (AMD EPYC 9755).", "rev-vdW-DF2 states of a free atom in the DFT code (1 atoms): 23 s on 8 vCPUs (AMD EPYC).", "rev-vdW-DF2 points that settle a minimum, and its search for lower states, in the DFT code, 2 runs (49 atoms): 25 to 33 s each on one H100.", "rev-vdW-DF2 points that settle a saddle, and its search for lower states, in the DFT code (49 atoms): 35 s on one H100.", "PBEsol scan of a sheet's lattice constant in the DFT code (3 atoms): 34 s on 8 vCPUs (Intel Xeon).", "PBEsol relaxation of a clean slab, 2 runs (48 atoms): 13 to 53 s each on 16 vCPUs (AMD EPYC, Intel Xeon).", "PBEsol single point of a clean slab, with the search for lower states, in the DFT code (48 atoms): 61 s on 16 vCPUs (AMD EPYC 9755).", "PBEsol states of a free atom in the DFT code (1 atoms): 9 s on 8 vCPUs (AMD EPYC).", "PBEsol points that settle a minimum, and its search for lower states, in the DFT code, 2 runs (49 atoms): 22 to 26 s each on one H100.", "PBEsol points that settle a saddle, and its search for lower states, in the DFT code (49 atoms): 37 s on one H100.", "HSE06+D3(BJ) single point of a clean slab, with the search for lower states, in the DFT code (48 atoms): 33 s on one H100.", "HSE06+D3(BJ) states of a free atom in the DFT code (1 atoms): 20 s on 8 vCPUs (AMD EPYC).", "HSE06+D3(BJ) single point of a clean slab, for its band edges, in the DFT code (48 atoms): 9 s on one H100.", "HSE06+D3(BJ) single points, with the search for lower states, in the DFT code (49 atoms): 118 s on one H100."]}